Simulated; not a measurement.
{"formula": "KHoBeF6", "space_group": "P2_1/m", "property": "elastic stiffness", "method": {"name": "r²SCAN, from the stresses under strains of about 1% with the atoms relaxed, at 0 K", "program": "our DFT code", "known_error": "In our tests of r²SCAN on semiconductors and insulators without moments, the bulk modulus was typically 6% from the measured one (167 crystals), and the shear modulus 4%, mostly too high (57)."}, "notes": ["The constants are the independent ones, in Voigt's notation, with x along a and y in the plane of a and b.", "The first three moduli are a polycrystal's, as Hill's means of Reuss's and Voigt's bounds, and they give the sound speeds and the Debye temperature. The hydrostatic bulk modulus is a single crystal's, in the limit of zero pressure. The minimum conductivity is Cahill's estimate of what vibrations alone would carry in the same solid fully disordered, at high temperature, and isn't the crystal's.", "An elastically stable crystal can still have unstable vibrations.", "With 4f held in the core, any softening from those electrons' order or their response to a strain is left out. In our tests on 19 such crystals of trivalent lanthanides, eight of them elements, the bulk modulus was typically 4% from the measured one.", "The remaining notes are on the crystal's structure and ground state.", "Ho is calculated as trivalent, with its 4f electrons held in the core, so their moment and levels are left out. Its PAW file is pslibrary's, regenerated with an added f projector that was set by agreement with VASP.", "The gap in r²SCAN is usually too narrow, but the 4f levels that are left out, above all Pr's and Tb's, can really lie inside a wide gap, and make the real one narrower still."], "values": {"bulk_modulus_GPa": 55.0, "shear_modulus_GPa": 29.7, "young_modulus_GPa": 75.4, "poisson_ratio": 0.27, "elastically_stable": true, "elastic_constants_GPa": {"C11": 82.0, "C12": 49.2, "C13": 24.6, "C22": 130, "C23": 48.8, "C33": 75.5, "C44": 49.7, "C55": 34.1, "C66": 20.9, "C15": -4.0, "C25": 9.1, "C35": 11.5, "C46": -3.9}, "density_g_per_cm3": 4.67, "hydrostatic_bulk_modulus_GPa": 50.9, "bulk_modulus_bounds_GPa": [50.9, 59.2], "shear_modulus_bounds_GPa": [27.4, 31.9], "universal_anisotropy_index": 0.98, "bulk_over_shear_modulus": 1.86, "young_moduli_along_x_y_z_GPa": [60.5, 82.3, 54.2], "linear_compressibilities_along_x_y_z_per_TPa": [8.48, 0.77, 10.4], "longitudinal_sound_speed_km_per_s": 4.5, "transverse_sound_speed_km_per_s": 2.52, "mean_sound_speed_km_per_s": 2.8, "debye_temperature_K": 356, "minimum_lattice_thermal_conductivity_W_per_m_K": 0.96}, "structure": {"cell": {"a": 6.29, "b": 5.781, "c": 6.936, "beta": 112.89}, "sites": [["K", "2e", 0.0701, 0.25, 0.2078], ["Ho", "2e", 0.3867, 0.25, 0.8212], ["Be", "2e", 0.7668, 0.25, 0.5357], ["F", "2e", 0.5509, 0.25, 0.5856], ["F", "2e", 0.9878, 0.25, 0.7413], ["F", "4f", 0.2291, 0.5351, 0.5964], ["F", "4f", 0.3202, 0.5019, 0.0377]], "relaxed_in": "r²SCAN", "starting_structure": "a calculated one from the Materials Project"}, "ground_state": {"method": "r²SCAN", "program": "our DFT code", "energy_above_hull_meV_per_atom": 0, "magnetic_order_without_4f_moments": "none"}, "run_times": {"this_property": ["Our DFT code, r²SCAN relaxation in a fixed cell for the elastic constants, 9 runs (18 atoms, 72 k-points): from 9 s to 21 s (both of those: 5 steps) on 16 vCPUs (AMD EPYC), summing to 2.2 min."]}}